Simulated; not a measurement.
{"what": "The least recoil energy that knocks HfCl₂ off a surface, as in sputtering and in the ion step of plasma atomic layer etching", "surface": "a rearranged form of bare monoclinic HfO₂(001), then modified (O replaced by 2 Cl: 6 in the cell, or 5.7 per nm²)", "kick": "It's given to the group HfCl₂, led by its Hf, along the outward normal. All its atoms get the same velocity, whereas a real collision usually hits one. Of a recoil of the Hf alone, only 72% would be the motion of the group as a whole, so its threshold could be quite different.", "series": "Other records change the material, its ending, the modifier, its coverage, the kicked atoms or the angle.", "method": "Born–Oppenheimer molecular dynamics in plane-wave PAW DFT, with r²SCAN in VASP, a cutoff of 400 eV and no dipole correction. It has Γ alone, Gaussian smearing of 0.08 eV, whose free energy it follows, and the PAW files Cl, Hf_pv and O.", "search": "The kicked atoms are given one common velocity, and the rest start still, at 0 K. Velocity Verlet moves them on VASP's forces, with no thermostat and a time step that keeps each move under about 0.1 Å. As bonds stretch, the electrons are solved again from spin-polarised starts, and a lower state is taken. A trial near the threshold then goes back to about where that state became the lower. The energy that it still gains is added to the outward motion of the kicked atoms and their ligands. A trial ends once the leading atom has turned back, or has come clear, with whatever it carries, by 2.5 Å more than the covalent radii's sum and at least 4 Å, or by 0.8 Å less once it's over the whole slab and pulled by under 0.2 eV/Å. One that does neither in 1.6 ps or 700 steps, or that nears the slab's next image, counts as not leaving. One that is clear counts as leaving if it has energy to spare. That is its kinetic energy along the normal, less the binding that remains and the numerical drift of the total energy, of which a hot molecule, or one with atoms that weren't kicked, is charged only its rise's share. The binding comes from the slab and the fragment calculated apart, each neutral and as it stands. Kicks are tried until one that takes it off and one that doesn't lie within 6%. That assumes that a stronger kick never does less, which can fail where the atom runs into others or can take them with it. Where that seemed likely, a weaker kick was tried too.", "limits": "This is one site and one direction, and counts only the first flight. What leaves is taken to be neutral, and the electrons stay in their lowest state that was found. Their total spin is free to change, which a real flight may be too quick for, and would then cost more. There are no vibrations, which would spread the threshold, and no spin–orbit coupling, which would lower it for a heavy open-shell atom. It isn't the ion energy at which sputtering begins, since an ion passes on only part of its energy, and that has to be turned outwards.", "check_against_measurements": "Three thresholds in r²SCAN were checked against electron-beam damage. A threshold's largest part is the energy to free an atom, which was checked by 24 elements' cohesive energies, without zero-point or spin–orbit terms. In r²SCAN those are a mean of 0.36 eV (6%) off, and the differences between elements 0.51 eV (25%), of which 94% have the right sign. The three thresholds meet the marks that were set beforehand, and those differences miss theirs, of 20%. Neither check has a surface of this sort, so it's unchecked.", "slab": "Hf₃₂Cl₁₂O₅₈, over 106 Å². The slab was cut from the bulk crystal, with 4 trilayers, of which the lowest is held. Its back is bare and relaxed. All that, and any count in its name, describes the surface as it was first made. A further search with nothing added, on learned potentials and then in DFT, found a rearranged form, which is the start here. Its energy against the first, in eV a cell, is -0.35 in r²SCAN+rVV10, -0.07 in RPBE and -0.15 in rev-vdW-DF2. Back bonds broken: 2 Hf–O. New ones: 2 Hf–O. A real surface needn't have this form. The modified layer is the lowest, in r²SCAN+rVV10 in our DFT code, of those that learned potentials proposed after 13,010 trial structures. A plasma leaves a layer that is less ordered, and often thicker. Its lattice is r²SCAN+rVV10's, from our DFT code. Its free atoms were relaxed in r²SCAN in VASP, to a largest force of 0.04 eV/Å.", "threshold_in_r²SCAN": {"eV": 3.91, "between_eV": [3.757, 3.963], "found": "where the spare energy vanishes, by interpolation", "the_Hf_leaves_just_above_it_as": "HfCl₄"}, "the_kicked_atoms": {"about": "In r²SCAN, before the kick. Bonds are judged by distance, up to 1.25 times the covalent radii's sum, but none is counted between a compound's cations, and only one for an H on a non-metal. Bader's charges scatter by about 0.1 e between like atoms.", "kicked_mass_Da": 249.4, "depth_of_the_Hf_under_the_highest_atom_Å": 1.98, "bonds_to_the_rest_Å": {"Hf–O": [2.01], "Hf–Cl": [2.44, 2.54]}, "bonds_within_the_group_Å": {"Hf–Cl": [2.3, 2.31]}, "Bader_charges_e": {"the_kicked_Hf": 2.4, "the_whole_group": 1.27, "mean_of_the_atoms_that_hold_it": {"Cl": -0.64, "O": -1.29}}, "the_slab's_gap_on_these_k_points_eV": 4.28}, "frozen_removal_energy": {"about": "The energy to take the kicked atoms far away with every atom frozen, theirs and the slab's, as single points on the r²SCAN structure. The slab and the free atoms are each neutral, and each the lowest that a few starting spins led to. The other methods start from r²SCAN's electronic states, and only rVV10 has long-range dispersion. Nothing relaxes, so it's more than a desorption energy.", "eV": {"r²SCAN": 11.51, "r²SCAN+rVV10": 11.9, "PBEsol": 11.29, "RPBE": 9.94, "HSE06": 11.58}, "the_methods": "agree that it costs energy", "spread_eV": 1.96, "spread_%_of_r²SCAN's": 17.0, "moments_in_r²SCAN_μB": {"free HfCl₂": 0, "the slab that is left": 1.95}}, "trials_in_r²SCAN": [{"kick_eV": 3.561, "outcome": "the Hf turned back", "after_fs": 686, "steps_calculated": 230, "highest_rise_of_the_group's_centre_Å": 2.26, "drift_of_the_total_energy_%_of_the_kick": 12.8}, {"kick_eV": 3.757, "outcome": "HfCl₄ comes clear, but would fall back", "after_fs": 1304, "steps_calculated": 436, "highest_rise_of_the_group's_centre_Å": 3.82, "binding_that_remains_eV": 0.05, "spare_eV": -0.12, "drift_of_the_total_energy_%_of_the_kick": 27.0}, {"kick_eV": 3.963, "outcome": "HfCl₄ leaves", "after_fs": 926, "steps_calculated": 310, "highest_rise_of_the_group's_centre_Å": 4.65, "spare_eV": 0.04, "drift_of_the_total_energy_%_of_the_kick": 17.9}, {"kick_eV": 4.181, "outcome": "HfCl₄ leaves", "after_fs": 734, "steps_calculated": 246, "highest_rise_of_the_group's_centre_Å": 4.62, "binding_that_remains_eV": 0.03, "spare_eV": 0.24, "drift_of_the_total_energy_%_of_the_kick": 14.0}, {"kick_eV": 4.411, "outcome": "HfCl₄ leaves", "after_fs": 665, "steps_calculated": 223, "highest_rise_of_the_group's_centre_Å": 4.8, "binding_that_remains_eV": 0.01, "spare_eV": 0.44, "drift_of_the_total_energy_%_of_the_kick": 11.7}, {"kick_eV": 5.908, "outcome": "HfCl₄ leaves", "after_fs": 371, "steps_calculated": 125, "highest_rise_of_the_group's_centre_Å": 4.43, "kinetic_energy_along_the_normal_eV": 1.74, "spare_eV": 1.6, "drift_of_the_total_energy_%_of_the_kick": 5.3}, {"kick_eV": 9.846, "outcome": "HfCl₄ leaves", "after_fs": 203, "steps_calculated": 69, "highest_rise_of_the_group's_centre_Å": 3.88, "kinetic_energy_along_the_normal_eV": 5.13, "spare_eV": 4.95, "drift_of_the_total_energy_%_of_the_kick": 2.5}, {"kick_eV": 16.41, "outcome": "HfCl₄ leaves", "after_fs": 172, "steps_calculated": 66, "highest_rise_of_the_group's_centre_Å": 4.59, "kinetic_energy_along_the_normal_eV": 10.13, "spare_eV": 9.89, "drift_of_the_total_energy_%_of_the_kick": 1.7}], "the_slowest_flight_that_left": {"about": "In r²SCAN, after the kick of 3.963 eV. The rise, the kinetic energy and the pull are along the normal, for the centre of mass of the kicked atoms with any ligands that hung on them, less any that have broken away. Their moment is that within the PAW spheres, which hold only part of it.", "columns": ["fs", "rise_Å", "kinetic_energy_eV", "the_cell's_potential_energy_eV", "pull_back_eV_per_Å", "moment_μB"], "rows": [[32.04, 0.52, 2.64, 1.05, 3.93, 0.0], [77.04, 1.01, 0.79, 1.97, 2.37, 0.0], [155.04, 1.52, 2.79, 0.77, 0.0], [248.04, 2.01, 0.34, 2.82, 0.79, 0.0], [353.03, 2.51, 0.24, 2.89, 0.93, 0.0], [485.03, 3.01, 3.14, -1.1, 0.0], [596.02, 3.51, 0.29, 3.12, -0.36, 0.0], [749.02, 4.0, 0.06, 3.25, -0.88, 0.0], [887.02, 4.51, 0.25, 3.3, 0.89, 0.0]], "hardest_pull_eV_per_Å": 4.2, "at_a_rise_of_Å": 0.72, "as_HfCl₄_comes_clear": {"angle_from_the_normal_deg": 43, "kinetic_energy_of_its_sideways_motion_eV": 0.17, "kinetic_energy_of_its_rotation_and_vibration_eV": 0.15, "kinetic_energy_of_the_slab_eV": 0.68, "largest_move_of_an_atom_of_the_slab_Å": 0.26}}, "tests_of_the_method": {"The frozen removal energy in r²SCAN on a shifted 2×2 mesh": {"eV": 11.52, "difference_eV": 0.01, "difference_%": 0.1}}, "structure": {"about": "In Å, with atoms counted from 0.", "cell": [[10.179, 0.0, 0.0], [0.0, 10.368, 0.0], [0.0, 0.0, 27.5]], "symbols": ["O", "O", "O", "O", "O", "O", "O", "O", "Hf", "Hf", "Hf", "Hf", "Hf", "Hf", "Hf", "Hf", "O", "O", "O", "O", "O", "O", "O", "O", "O", "O", "O", "O", "O", "O", "O", "O", "Hf", "Hf", "Hf", "Hf", "Hf", "Hf", "Hf", "Hf", "O", "O", "O", "O", "O", "O", "O", "O", "O", "O", "O", "O", "O", "O", "O", "O", "Hf", "Hf", "Hf", "Hf", "Hf", "Hf", "Hf", "Hf", "O", "O", "O", "O", "O", "O", "O", "O", "O", "O", "O", "O", "O", "O", "Hf", "Hf", "Hf", "Hf", "Hf", "Hf", "Hf", "Hf", "O", "O", "O", "O", "Cl", "Cl", "Cl", "Cl", "Cl", "Cl", "Cl", "Cl", "Cl", "Cl", "Cl", "Cl"], "positions": [[4.043, 3.686, 2.0], [4.043, 8.87, 2.0], [9.132, 3.686, 2.0], [9.132, 8.87, 2.0], [1.29, 1.035, 2.263], [1.29, 6.219, 2.263], [6.38, 1.035, 2.263], [6.38, 6.219, 2.263], [2.806, 4.949, 2.895], [2.806, 10.134, 2.895], [7.896, 4.949, 2.895], [7.896, 10.134, 2.895], [0.106, 2.399, 3.099], [0.106, 7.583, 3.099], [5.196, 2.399, 3.099], [5.196, 7.583, 3.099], [1.55, 3.67, 3.667], [1.55, 8.854, 3.667], [6.64, 3.67, 3.667], [6.64, 8.854, 3.667], [3.633, 1.3, 3.998], [3.633, 6.484, 3.998], [8.723, 1.3, 3.998], [8.723, 6.484, 3.998], [3.918, 3.975, 4.586], [3.916, 9.164, 4.567], [9.013, 3.98, 4.566], [9.024, 9.165, 4.569], [0.887, 1.582, 4.978], [0.859, 6.782, 5.004], [5.947, 1.615, 4.997], [5.953, 6.789, 5.008], [2.478, 2.799, 5.454], [2.474, 7.984, 5.45], [7.571, 2.797, 5.445], [7.58, 7.984, 5.438], [4.754, 0.219, 5.812], [4.774, 5.396, 5.844], [9.875, 0.217, 5.833], [9.833, 5.396, 5.815], [1.224, 4.157, 6.288], [1.224, 9.319, 6.34], [6.356, 4.164, 6.289], [6.356, 9.392, 6.218], [3.17, 1.275, 6.774], [3.163, 6.45, 6.716], [8.28, 1.272, 6.73], [8.288, 6.452, 6.707], [3.577, 3.79, 7.132], [3.568, 8.983, 7.094], [8.721, 3.808, 7.114], [8.695, 8.974, 7.108], [0.474, 1.037, 7.65], [0.454, 6.172, 7.732], [5.517, 0.946, 7.66], [5.487, 6.095, 7.71], [2.066, 4.931, 8.045], [2.088, 10.133, 8.127], [7.195, 4.93, 8.1], [7.168, 10.129, 8.028], [4.255, 2.324, 8.472], [4.267, 7.579, 8.447], [9.363, 2.378, 8.476], [9.402, 7.577, 8.454], [0.794, 3.606, 9.004], [0.662, 9.04, 9.042], [5.85, 3.565, 8.912], [5.989, 8.662, 8.758], [2.669, 1.343, 9.485], [2.79, 6.387, 9.322], [7.795, 1.279, 9.332], [7.786, 6.538, 9.244], [3.265, 3.856, 9.706], [3.478, 9.262, 9.609], [8.228, 3.799, 9.651], [8.3, 9.103, 9.643], [5.129, 1.509, 10.259], [0.078, 1.43, 10.364], [1.612, 2.778, 10.65], [6.982, 9.752, 13.216], [6.812, 2.647, 10.441], [6.787, 7.859, 10.466], [4.105, 0.017, 11.106], [3.639, 5.488, 10.888], [9.884, -0.511, 10.761], [11.492, 5.059, 13.498], [1.903, 4.662, 11.619], [5.04, 6.888, 10.357], [5.927, -0.845, 11.36], [8.648, 9.792, 12.257], [5.643, 4.421, 11.934], [7.562, 9.727, 15.477], [10.072, 3.172, 12.87], [9.987, -3.247, 11.009], [3.189, 2.057, 12.459], [6.989, 7.253, 12.954], [11.915, -0.742, 12.138], [10.035, 6.574, 14.448], [13.416, 6.677, 13.111], [4.49, 9.893, 13.729], [7.017, 12.245, 12.905], [2.395, 4.043, 15.25]], "held_atoms": [0, 1, 2, 3, 4, 5, 6, 7, 8, 9, 10, 11, 12, 13, 14, 15, 16, 17, 18, 19, 20, 21, 22, 23], "kicked_atoms": [85, 97, 101], "direction_of_the_kick": [0, 0, 1], "moves_of_over_0.2_Å_by_the_end_of_the_trial_at_3.963_eV": {"Hf 85": [2.3, -0.17, 4.78], "O 87": [-0.14, 0.15, 0.15], "O 89": [0.13, -0.01, 0.23], "Cl 91": [0.0, -0.16, 0.13], "Cl 92": [1.77, 0.75, 4.44], "Cl 97": [3.8, -0.53, 5.89], "Cl 98": [1.27, -0.63, 3.51], "Cl 101": [2.7, -0.9, 2.79]}}, "run_times": ["r²SCAN relaxation in VASP (102 atoms): 654 s on 32 vCPUs (AMD EPYC).", "single point in VASP (r²SCAN), 11 runs (97 to 102 atoms): 88 to 1,076 s each on 32 vCPUs (AMD EPYC, Intel Xeon).", "single points of a free atom or molecule in VASP, in several spin states (r²SCAN), 8 runs (3 to 5 atoms): 136 to 370 s each on 16 vCPUs (AMD EPYC, Intel Xeon).", "a leg of a r²SCAN trajectory in VASP, 21 runs (102 atoms): 506 to 5,341 s each on 32 vCPUs (AMD EPYC, Intel Xeon).", "single points in VASP (r²SCAN, r²SCAN+rVV10, PBEsol, RPBE), 2 runs (99 to 102 atoms): 175 to 454 s each on 32 vCPUs (AMD EPYC).", "single points of a free atom or molecule in VASP, in several spin states (r²SCAN, r²SCAN+rVV10, PBEsol, RPBE) (3 atoms): 400 s on 16 vCPUs (AMD EPYC).", "r²SCAN single point in VASP, with Bader's charges by critic2 (102 atoms): 142 s on 32 vCPUs (AMD EPYC).", "single points in VASP (r²SCAN, HSE06), 2 runs (99 to 102 atoms): 864 to 1,977 s each on 32 vCPUs (AMD EPYC, Intel Xeon).", "single points of a free atom or molecule in VASP, in several spin states (r²SCAN, HSE06) (3 atoms): 467 s on 16 vCPUs (Intel Xeon)."]}